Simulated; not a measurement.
{"formula": "Sr2Pb2EuCu3O8", "space_group": "P4/mmm", "property": "band gap and magnetic moments under pressure", "method": {"name": "r²SCAN, from cells of slightly less and more volume with the shape and atoms relaxed, at 0 K", "program": "dft", "known_error": "In our tests of r²SCAN on nine mostly stiff crystals without moments, the gap's dE/d ln V was on average 1.0 eV from the measured one and its dE/dP 7 meV per GPa, though a soft crystal's error per GPa can be many times that, and those tests say nothing of a magnet's slopes."}, "notes": ["The slopes leave out spin–orbit coupling, which can change them.", "The remaining notes are on the crystal's structure and ground state.", "r²SCAN puts Eu's filled 4f levels too high, which narrows the gap of a compound of divalent Eu or closes it, and its volume can be 5% too small. It also binds trivalent Eu too weakly, by about 0.6 eV for each Eu atom beyond its usual error, in our test against measurement. r²SCAN binds monovalent Cu in oxides too weakly against divalent Cu and the metal, by about 0.1 eV for each Cu atom in our test against measurement. So it makes Cu₂O unstable against CuO and Cu, though the real one is stable.", "Beside the open 4f shell of trivalent Ce, Eu or Yb, the gap in r²SCAN usually opens at the 4f levels, and was 4 to 8 times too narrow in our tests on five oxides.", "r²SCAN can choose the wrong magnetic order, or give one to a crystal that really has none."], "caution": "Some of these results are doubtful; see the notes after them.", "structure": {"cell": {"a": 3.817, "c": 15.843}, "sites": [["Sr", "2g", 0, 0, 0.2215], ["Pb", "2h", 0.5, 0.5, 0.3875], ["Eu", "1a", 0, 0, 0], ["Cu", "1b", 0, 0, 0.5], ["Cu", "2h", 0.5, 0.5, 0.1065], ["O", "2g", 0, 0, 0.3838], ["O", "2h", 0.5, 0.5, 0.2516], ["O", "4i", 0, 0.5, 0.0957]], "relaxed_in": "r²SCAN", "starting_structure": "a calculated one from the Materials Project"}, "values": {"gap_slope_with_pressure_meV_per_GPa": -3.9, "gap_slope_with_log_volume_eV": 0.43, "least_direct_gap_slope_with_log_volume_eV": null, "log_moment_slope_with_log_volume": 0.12, "hydrostatic_bulk_modulus_GPa": 111}, "ground_state": {"method": "r²SCAN", "program": "dft", "energy_above_hull_meV_per_atom": 7, "band_gap_eV": 0.08, "band_gap_with_spin_orbit_eV": 0.09, "magnetic_order": "antiferromagnetic"}, "notes_on_the_results": {"notes": ["With 1% less and more volume (steps of 0.01 in ln V), and the shape and atoms relaxed, in the same magnetic order, the pressure changes by +1.14 and −1.08 GPa, which is a bulk modulus of 111 GPa. Each 1% of volume changes a by 0.30% and c by 0.39%.", "The r²SCAN gap changes by −4 meV when squeezed and by +5 meV when stretched, so dE/d ln V is 0.43 eV and dE/dP is −3.9 meV per GPa.", "The least direct gap changes by +19 meV when squeezed and by −27 meV when stretched. Those make no single slope. The squeezed side alone gives a dE/d ln V of −1.87 eV and the stretched side −2.72, and neither counts as a result.", "The integral of the spin density's size, which is 0.48 μB per atom, changes by −0.12% when squeezed and by +0.12% when stretched, so d ln m/d ln V is 0.12.", "Its elastic constants didn't settle whether the structure is mechanically stable, and these results are for it with its symmetry kept.", "A slope of under 1 eV in the volume is within the method's error, so even its sign is unsure.", "The remaining notes are on the crystal's structure and ground state.", "Its Eu has a moment of about 6 μB, which marks it as trivalent, or nearly so. The real trivalent ion has no moment in its ground state, since its orbital moment, which is left out here, cancels its spin. r²SCAN also puts its one empty majority-spin 4f level at or just above the Fermi level, which closes any real gap or makes it far too narrow.", "The ground state's band edges weren't searched for again with spin–orbit coupling, so its gap with that may be too wide."]}, "run_times": {"this_property": ["r²SCAN relaxation in a fixed cell, 5 runs (32 atoms, 100 k-points, spin-polarised): from 64 s (2 steps) to 2.1 min (4 steps) on 16 vCPUs (AMD EPYC), summing to 8.2 min.", "r²SCAN single point with band energies, 3 runs (32 atoms, 100 k-points, spin-polarised): from 86 s to 96 s (both of those: bands at 42 k-points) on 16 vCPUs (AMD EPYC), summing to 4.5 min.", "Together these used 3.4 vCPU-hours."]}}